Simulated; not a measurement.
{"formula": "BiMnIrO6", "space_group": "P4_2nm", "property": "altermagnetism and spin splitting", "method": {"name": "r²SCAN+U (U = 1.7 eV on Mn)", "program": "dft", "known_error": "Its classing of a given order agreed with a second analysis for all 137 antiferromagnets in our tests, so it is as sure as the calculated order and structure."}, "notes": ["These values belong to the calculated collinear order, which may well not be the real one, and another order would have others.", "In the calculated order, spins are parallel out to 3.28 Å, and opposed in half of the Ir–Mn pairs at 3.67 Å and in all of the Ir–Ir pairs at 4.68 Å. The real crystal's pattern can be another.", "The values leave out spin–orbit coupling.", "The remaining notes are on the crystal's structure and ground state.", "The magnetic orders were compared without spin–orbit coupling, which is strong on Ir, and can change which is lowest.", "r²SCAN+U can choose the wrong magnetic order, or give one to a crystal that really has none."], "caution": "The crystal's structure or ground state is in some doubt; see the notes after the results.", "structure": {"cell": {"a": 4.683, "c": 9.727}, "sites": [["Bi", "2a", 0, 0, 0], ["Mn", "2a", 0, 0, 0.3312], ["Ir", "2a", 0, 0, 0.6689], ["O", "4c", 0.1789, 0.1789, 0.5032], ["O", "4c", 0.1971, 0.1971, 0.822], ["O", "4c", 0.2092, 0.2092, 0.1742]], "relaxed_in": "r²SCAN+U (U = 1.7 eV on Mn)", "starting_structure": "a calculated one from the Alexandria database"}, "values": {"is_altermagnet": false, "largest_spin_moment_within_a_sphere_μB": 3.62, "best_other_order_less_best_altermagnet_meV_per_magnetic_atom": -4.8}, "ground_state": {"method": "r²SCAN+U", "program": "dft", "energy_above_hull_meV_per_atom": 97, "magnetic_order": "antiferromagnetic", "kind_of_order_is_decided_in_this_method": false}, "notes_on_the_results": {"notes": ["It isn't an altermagnet, since a translation takes one spin's atoms to the other's, which makes the two spins' bands the same at every k-point. Of the orders that were searched, the best altermagnet lies 4.8 meV per Mn or Ir atom higher. That compares the best order of each sort on the structure and k-points of the search's rougher runs, and so leaves out what each gains by relaxing.", "The remaining notes are on the crystal's structure and ground state.", "The magnetic order is undecided, since the lowest states are too close to rank with confidence.", "The crystal comes out as a metal with its U, which suits insulators: a U favours moments, and an order of charges or orbitals that would open a gap can be missed."]}}